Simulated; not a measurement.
{"formula": "Ca3Ni4B4N3", "space_group": "I4/mmm", "property": "orbital make-up of the electronic states", "method": {"name": "r²SCAN, with Löwdin's projections of the states", "program": "our DFT code", "known_error": "In our tests on 61 crystals, our DFT code and VASP agreed within 0.05 eV on a centre and 1 point on a share nine times in ten, but another choice of orbitals often changes a share by 10 to 60% of itself, and typically moves a centre by 0.1 eV, or by 0.3 for an early metal's d and 0.7 for a metal's p."}, "notes": ["Our DFT code projects the states on free atoms' orbitals, made orthogonal by Löwdin's method, and our own script averages over energy, so counts and shares are approximate.", "A shell's centre is the mean energy of the middle 80% of its filled states, over all its element's atoms, and its marks are the means around their 10% and 90% points. Its count includes its share of the bonds, so a formally empty shell has one too.", "What a shell has below the lowest energy that is counted, as in the 2s bands of N, O and F, is left out, so its count can be short.", "Energies are from the Fermi level, and states are counted down to −12 eV. A shell may have gaps between its marks, so its centre is a mean and needn't be a level. Weight in a distant band can pull a mark far out, and the centre too.", "Densities of states are of both spins, and are converged to about 5%, except beside narrow peaks and in dips. Those at the Fermi level are averaged over about 0.1 eV, so beside a steep edge they take in its tail.", "The rest of the states lies in shells that aren't named, such as most elements' outer s, or in no orbital, as between the atoms. Most metals' empty p shells aren't projected on, so their neighbours' counts and shares take in part of that weight.", "The empty d shell of Ca is projected on for the shares, and not for the counts.", "The d shell of Ca is wide enough to take in part of the neighbours' states, so its weight at the Fermi level can be too high."], "structure": {"cell": {"a": 3.488, "c": 25.596}, "sites": [["Ca", "2a", 0, 0, 0], ["Ca", "4e", 0, 0, 0.2972], ["Ni", "8g", 0, 0.5, 0.1], ["B", "4e", 0, 0, 0.1474], ["B", "4e", 0, 0, 0.4443], ["N", "2b", 0, 0, 0.5], ["N", "4e", 0, 0, 0.2014]], "relaxed_in": "r²SCAN", "starting_structure": "a calculated one, made by putting other elements into a structure from the Materials Project or the Crystallography Open Database and relaxing it with the learned potential PET-OMat"}, "values": {"filled_shells": {"Ni 3d": {"electrons_per_atom": 8.8, "centre_eV": -2.47, "lower_mark_eV": -4.5, "upper_mark_eV": -1.4}, "B 2p": {"electrons_per_atom": 2.3, "centre_eV": -4.93, "lower_mark_eV": -7.5, "upper_mark_eV": -1.9}, "N 2p": {"electrons_per_atom": 4.4, "centre_eV": -4.56, "lower_mark_eV": -8.4, "upper_mark_eV": -1.8}}, "states_at_the_fermi_level_per_eV_per_atom": 0.33, "mean_states_per_eV_per_atom_in_ranges_from_the_fermi_level": {"−1.5 to 0 eV": 0.28, "−0.3 to 0 eV": 0.22, "0 to 0.3 eV": 0.33, "0 to 1.5 eV": 0.28}, "shares_at_the_fermi_level_percent": {"Ni 3d": 40, "B 2p": 19, "Ca 3d": 14, "N 2p": 8, "the rest": 19}, "states_at_the_fermi_level_per_eV_per_atom_of_its_element": {"Ca 3d": 0.22, "Ni 3d": 0.46, "B 2p": 0.22, "N 2p": 0.13}}, "ground_state": {"method": "r²SCAN", "program": "our DFT code", "energy_above_hull_meV_per_atom": 16, "magnetic_order": "none"}, "notes_on_the_results": {"notes": ["Within 1.5 eV of the Fermi level the density of states, per eV and atom and averaged over about 0.1 eV, is highest (1.13) at the lower end of that range. Within 1.5 eV of the Fermi level it is lowest (0.11) at −0.35 eV."]}, "run_times": {"this_property": ["Our DFT code, r²SCAN single point with density of states, 2 runs (14 atoms, 10×10×10 k-mesh, 19×19×19 k-mesh for the density of states): 38 to 46 s each on 16 vCPUs (AMD EPYC).", "Of these, the runs added for the analysis of the shells (methods run: r²SCAN) used 12 vCPU-minutes.", "Of these, the runs added for the analysis of the Fermi level (methods run: r²SCAN) used 10 vCPU-minutes.", "A calculation may also rest on runs that weren't added for it."]}}